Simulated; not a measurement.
{"formula": "As2P", "space_group": "C2/m", "property": "dielectric response", "method": {"name": "r²SCAN perturbation theory for the field, and r²SCAN+rVV10 finite displacements for the vibrations, at 0 K", "program": "dft", "known_error": "In our tests against measurements, in r²SCAN, electronic permittivities of main-group and closed-shell compounds were typically 4% too high (65 crystals), and static ones under 20 were 4% off (85, mostly measured at room temperature)."}, "notes": ["In our tests on crystals that have gaps under 1.5 eV and no Pb or Bi, the electronic permittivity was up to 40% off.", "The indices and the reflectance, at normal incidence, hold well below the gap and above the vibrations, and the polarisability is by Clausius and Mossotti's relation. A single permittivity is a mean over directions, and the single index and the reflectance follow from the mean electronic permittivity. The principal indices are listed lowest first, and the birefringence is their spread.", "Tensors have x along a and y in the plane of a and b, and a Born tensor is that of the atom at its site's listed position, with a row for each direction of the field. An element's sites are numbered in the structure's order.", "The listed frequencies are harmonic, at Γ and transverse, with each degenerate set given once. Stability away from Γ wasn't calculated.", "The remaining notes are on the crystal's structure and ground state.", "The gap in r²SCAN+rVV10 is typically 20 to 30% too narrow, by our tests."], "caution": "Some of these results are doubtful; see the notes after them.", "values": {"static_permittivity": 10.0, "electronic_permittivity": 9.9, "ionic_permittivity": 0.14, "refractive_index": 3.15, "principal_refractive_indices": [2.723, 3.301, 3.376], "birefringence": 0.652, "reflectance_below_the_gap": 0.268, "electronic_polarisability_Å3_per_formula_unit": 13.8, "static_permittivity_tensor": [[9.0, 0, 1.59], [0, 11.4, 0], [1.59, 0, 9.7]], "electronic_permittivity_tensor": [[8.8, 0, 1.7], [0, 11.4, 0], [1.7, 0, 9.51]], "born_charges_e": [{"site": "As1", "mean": 0.15, "tensor": [[0.23, 0, -0.04], [0, 0.2, 0], [0.17, 0, 0.01]]}, {"site": "As2", "mean": -0.07, "tensor": [[-0.16, 0, 0.07], [0, 0.09, 0], [0.37, 0, -0.14]]}, {"site": "P", "mean": -0.08, "tensor": [[-0.07, 0, -0.03], [0, -0.29, 0], [-0.55, 0, 0.13]]}], "infrared_active_frequencies_cm-1": [52, 86, 134, 314, 328, 387], "permittivity_that_each_adds": [0.09, 0.0, 0.01, 0.02, 0.01, 0.0], "other_optical_frequencies_cm-1": [114, 121, 148, 235, 237, 271, 334, 341, 394], "highest_polar_longitudinal_frequency_cm-1": 387}, "structure": {"cell": {"a": 13.554, "b": 3.495, "c": 7.327, "beta": 117.38}, "sites": [["As", "4i", 0.0669, 0, 0.4279], ["As", "4i", 0.3224, 0, 0.0627], ["P", "4i", 0.3149, 0, 0.3777]], "relaxed_in": "r²SCAN+rVV10", "starting_structure": "a calculated one from the Alexandria database"}, "ground_state": {"method": "r²SCAN+rVV10", "program": "dft", "energy_above_hull_meV_per_atom": 68, "magnetic_order": "none"}, "notes_on_the_results": {"notes": ["Light that passes straight through the layers has indices of 3.270 and 3.376, which differ by 0.105. The least direct gap is only 1.22 eV in r²SCAN+rVV10, whose gaps are usually too narrow, so the electronic permittivity and the figures that grow with it may be too large. In our tests r²SCAN's ε∞ was 7% above measurement in GaAs, but 29% in Cu₂O, whose band edge has d states.", "For a field straight across the layers the static permittivity is 7.84. Of the 0.14 that the ions add to the mean permittivity, 0.09 comes from the vibration at 52 cm⁻¹ (kinetic energy 94% As), 0.02 from that at 314 cm⁻¹ (71% P and 29% As) and 0.01 from that at 134 cm⁻¹ (87% As and 13% P). The polar vibrations' mean frequency, weighted by what each adds and taken over inverse squares, is 63 cm⁻¹.", "The lowest optical vibration's kinetic energy is 94% As, and the highest one's 76% P and 24% As.", "The structure's symmetry forbids piezoelectricity.", "The remaining notes are on the crystal's structure and ground state.", "Another structure of this formula, one from Alexandria in space group Cm, lies 26 meV per atom below the crystal."]}, "run_times": {"this_property": ["r²SCAN+rVV10 finite-difference Γ-point phonons with their ground state (6 atoms, 144 k-points): 84 s on 16 vCPUs (Intel Xeon).", "r²SCAN DFPT permittivity and Born charges with their ground state (6 atoms, 144 k-points, 972-point k-mesh for the density and further k-points of its own for the field's response): 62 s on 16 vCPUs (AMD EPYC).", "Together these used 39 vCPU-minutes."]}}